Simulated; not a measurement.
{"formula": "ScRu6P4", "space_group": "P-6m2", "property": "surface energy and work function", "of": {"face": "(1 0 -1 0)", "terminations": ["2 P, with Ru at 0.68 Å beneath it as cut", "Ru, with 2 Ru at 0.42 Å beneath it as cut"]}, "method": {"name": "r²SCAN on a slab", "program": "dft", "known_error": "In our r²SCAN tests, work functions were 0.2 eV too low on average and up to 0.7 (37 faces of 16 crystals), and five elements' mean surface energies within 21% of measurement; compounds' are untested."}, "notes": ["The surface stress is rough: in our test on one face of a metal, it went from 0.8 to 1.9 N/m with the mesh and the thickness.", "The cut breaks 23.9 Ru–P (2.29 to 2.47 Å), 8.0 Ru–Ru (2.70 Å) and 8.0 Sc–Ru (2.97 Å) bonds per nm², for the two new faces together.", "The slab's two sides differ, so its energy and stress are their means, and any pair of numbers is in the order of the terminations.", "The slab is bare and stoichiometric. A learned potential (PET-OMat) chose its cut and starting positions, from which r²SCAN relaxed it, with its middle held. A reconstruction may have been missed, and no other thickness was tried."], "values": {"mean_surface_energy_J_per_m2": 2.41, "work_function_eV": [5.14, 4.74], "mean_tensile_surface_stress_averaged_over_directions_N_per_m": 1.5, "outer_atoms_move_out_from_slab_middle_A": [{"P": -0.03}, {"Ru": -0.21}]}, "structure": {"cell": {"a": 6.89, "c": 3.648}, "sites": [["Sc", "1a", 0, 0, 0], ["Ru", "3j", 0.5359, 0.4641, 0], ["Ru", "3k", 0.1968, 0.8032, 0.5], ["P", "1c", "1/3", "2/3", 0], ["P", "3k", 0.8141, 0.1859, 0.5]], "relaxed_in": "r²SCAN", "starting_structure": "a calculated one from the Materials Project", "slab": {"atoms": 22, "thickness_A": 11.9, "surface_cell": {"a": 3.65, "b": 6.89, "gamma": 90.0}}}, "ground_state": {"method": "r²SCAN", "program": "dft", "energy_above_hull_meV_per_atom": 0, "magnetic_order": "none"}, "notes_on_the_results": {"notes": ["Another cut of this face gives 2.39 J/m², as the mean of its two sides."]}, "run_times": {"this_property": ["The learned potential PET-OMat, first guess at the structure, which DFT may not use (11 atoms): 11 s on 4 vCPUs (AMD EPYC).", "The learned potential PET-OMat, screening and relaxations of candidate slabs, 3 runs (at most 112 atoms): from 28 s (1 face) to 3.8 min (10 faces) on 16 vCPUs (AMD EPYC), summing to 6.0 min.", "r²SCAN relaxation in a fixed cell, 5 runs (cell with vacuum): from 36 s (33 atoms, 36 k-points, 6 steps) to 13 min (110 atoms, 12 k-points, 13 steps) on 16 vCPUs (Intel Xeon), summing to 19 min.", "r²SCAN single point, 8 runs: from 33 s (22 atoms, 704 k-points) to 11 min (110 atoms, 24 k-points, cell with vacuum) on 16 vCPUs, summing to 20 min.", "r²SCAN single point, 2 runs (11 atoms): 37 s (1,152 k-points) and 2.1 min (1,320 k-points) on 4 vCPUs (Intel Xeon).", "Together these used 12 vCPU-hours.", "These runs were for 5 cuts of its faces together."]}}